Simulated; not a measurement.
{"formula": "Ta2O5", "space_group": "C2/c", "property": "point defect", "of": {"defect": "F on O's site", "site": ["O", "8f", 0.1103, 0.4452, 0.975]}, "method": {"name": "DD-RSH-CAM supercell at one k-point, with the atoms relaxed from where r²SCAN left them after a search in PBEsol, and corrected for its size, with r²SCAN's changes of energy in a larger supercell of 168 atoms", "program": "VASP 6.6.1, with our DFT code for the band gap and the permittivities, and pydefect 0.10.1 for the correction", "known_error": "Seventeen donors' levels were 0.19 eV from measured ones on average, but the six deeper than 0.1 eV were 0.4 off and the worst 1.7; those tests had no larger supercell and no relaxation in the hybrid."}, "notes": ["Only the nearest neighbours are listed, so longer bonds may be left out. An element's sites are numbered in the order in which the structure lists them.", "The remaining notes are on the crystal's structure and ground state.", "In a wide-gap oxide of Ti, V, Nb, Ta, Mo or W, the gap in r²SCAN is typically 0 to 15% below the measured edge of absorption, by our tests."], "values": {"host_band_gap_eV": 5.71, "stable_charges": [1, 0], "further_charges_may_be_stable": true, "transition_levels": [{"charges": "+1/0", "above_valence_band_eV": 5.0, "below_conduction_band_eV": 0.7}], "capture_of_a_carrier": {"charge_before": 0, "captures": "hole", "zero_phonon_line_eV": 5.0, "relaxation_energy_eV": 0.82, "mean_phonon_energy_meV": 92, "huang_rhys_factor": 9.0, "classical_barrier_to_nonradiative_capture_eV": 5.29, "emission_peak_if_radiative_eV": 4.18, "emission_width_at_300_K_eV": 0.67}}, "structure": {"cell": {"a": 12.82, "b": 4.867, "c": 5.534, "beta": 103.83}, "sites": [["Ta", "8f", 0.1403, 0.2463, 0.2653], ["O", "4e", 0, 0.1032, 0.25], ["O", "8f", 0.1103, 0.4452, 0.975], ["O", "8f", 0.2049, 0.0707, 0.6276]], "relaxed_in": "r²SCAN", "starting_structure": "a calculated one from the Open Quantum Materials Database"}, "ground_state": {"method": "r²SCAN", "program": "our DFT code", "energy_above_hull_meV_per_atom": 0, "magnetic_order": "none"}, "notes_on_the_results": {"notes": ["Charges from +1 to −1 were calculated, in a supercell of 70 atoms whose images lie 9.7 Å apart. There, at one mean-value k-point, away from Γ, VASP relaxed 24 defect structures with PBEsol, and then, with r²SCAN, the best at each charge that the defect held. A relaxation stops, often at its first step in the second functional, once it is predicted to gain under 4 meV more in the first or 8 meV in the second, and that gain is counted. One that runs out of steps may have up to 50 meV left. The size correction (after Kumagai and Oba) uses a static permittivity of 20 to 47 by axis. Each of three sites of O had its own search through the charges. The numbers here are for the site O2, on which the defect costs least in r²SCAN, to within 0.05 eV, at a charge of 0.", "VASP then relaxed the perfect cell and two of the defect's structures in DD-RSH-CAM, on the same lattice. The perfect cell's atoms moved by up to 0.07 Å, which gained 0.40 eV, and the defect's structures were given the same moves beforehand. The valence-band top is the perfect cell's highest level, moved by r²SCAN's step from its k-point to the true top. The gap of 5.71 eV is DD-RSH-CAM's by our DFT code on r²SCAN's structure, plus the 0.03 eV by which relaxing widened it at the cell's k-point. These values leave out spin–orbit coupling, which narrows the ground state's gap by 0.04 eV. DD-RSH-CAM's share of exact exchange falls from 100% at short range to 20% at long range, which is the inverse of the crystal's electronic permittivity, and is half way between at 0.3 Å. Where a band edge is made of d levels whose shell isn't full, DD-RSH-CAM's gap can be far too wide: by 1 to 3 eV in the monoxides from MnO to NiO (Liu et al., 2020, J. Phys.: Condens. Matter 32, 015502). In our tests it is 0.7 eV too wide in TiO₂, whose shell is empty, and in LiCoO₂, whose cobalt has no moment, it is 6.5 eV where HSE06 gives 4.2.", "With r²SCAN, VASP also relaxed the states that are stable or nearly so in a larger supercell, of 168 atoms whose images lie 12.8 Å apart, and corrected them likewise. That changed their energies by +0.01 eV at +1 and −0.01 eV at 0. DD-RSH-CAM wasn't run in that cell, and its energies at those charges are given the same changes.", "As the Fermi level rises through the gap, the defect's charge goes from +1 to 0. (+1/0) lies 5.00 eV above the valence-band top and 0.70 eV below the conduction-band bottom. No negative state was found to be stable in the gap (but no starting structure put a second electron into the first one's distortion).", "Counting from the valence-band top, the study from r²SCAN's energies, in HSE06's gap of 4.7 eV, has (+1/0) at 4.21 eV. That puts (+1/0) 0.48 eV below HSE06's conduction-band bottom. That study's energy at a charge of 0 isn't plain r²SCAN's, whose self-interaction tends to spread a carrier. The trapped electron's energy is taken from its orbital, as calculated in the same structure without that carrier.", "At a charge of +1, it has 2 Ta at 2.00 to 2.14 Å, where O had 2 Ta at 1.82 to 1.98 Å. At a charge of 0, with one unpaired electron and 62% of the atoms' spin on one Ta, it has 2 Ta at 2.04 to 2.09 Å, where O had 2 Ta at 1.82 to 1.98 Å.", "The defect's own relaxation in DD-RSH-CAM gained 0.01 eV at +1 and 0.02 eV at 0. With self-interaction taken out, the study in r²SCAN traps an electron 0.48 eV from the conduction-band bottom, at a charge of 0. Methods can differ by half an eV or more on such a carrier, even on one structure.", "At a charge of 0 the defect can capture a hole from the valence-band top, which frees 5.00 eV. The atoms then move, by 1.5 amu^½ Å in mass-weighted distance, and give 0.82 eV to phonons, so the emission peaks at 4.18 eV. Of that relaxation, 0.32 eV is the correction for the cell's size, mostly for the ions' polarisation beyond it. The motion and its forces are only those within the cell. By the forces that set off that motion, the phonons' mean energy is 92 meV, and so the Huang–Rhys factor is 9.0. That makes the band 0.65 eV wide at half its height in the cold, and 0.67 eV at 300 K. The two states' parabolas cross 5.3 eV up, which is the classical barrier to capture without light. Any error in DD-RSH-CAM's gap passes into these energies. Stiff modes rule the phonons' mean energy, so the Huang–Rhys factor is a lower bound. This hybrid's light wasn't checked against measurement.", "The levels on the other sites are only for information, and are from r²SCAN's energies in the first supercell, counted from HSE06's valence-band top. On O3 it costs 0.26 eV more in mid-gap, and has (+1/0) shallow, about 0.03 eV from the conduction-band bottom by a hydrogen-like model. On O1 it costs 0.30 eV more in mid-gap, and has (+1/0) at 4.35 eV."]}, "run_times": {"this_property": ["Our DFT code, r²SCAN DFPT permittivity and Born charges with their ground state (14 atoms, 60 k-points, 60-point k-mesh for the density and further k-points of its own for the field's response): 9 s on 16 vCPUs (Intel Xeon).", "Our DFT code, RPA@r²SCAN dielectric matrix at one q-point with its ground state (14 atoms, 6 k-points, 699 empty bands, 150 eV screening cutoff): 12 s on 16 vCPUs (AMD EPYC).", "Our DFT code, DD-RSH-CAM single point (14 atoms, 36 k-points): 28 s on 16 vCPUs (AMD EPYC).", "Our DFT code, DD-RSH-CAM's screened stand-in single point with band energies (14 atoms, 36 k-points, bands at 7 k-points): 66 s on 16 vCPUs (AMD EPYC).", "Our DFT code, r²SCAN single point (14 atoms, 60 k-points): 4 s on 4 vCPUs (AMD EPYC).", "Our DFT code, HSE06 single point with band energies (14 atoms, 36 k-points, bands at 7 k-points): 61 s on 16 vCPUs (AMD EPYC).", "Our DFT code, r²SCAN single point with band energies (14 atoms, 120 k-points, bands at 4 k-points): 8 s on 4 vCPUs (AMD EPYC).", "Our DFT code, r²SCAN DFPT Γ-point phonons, permittivity and Born charges with their ground state (14 atoms, 60 k-points, 60-point k-mesh for the density and further k-points of its own for the field's response): 23 s on 16 vCPUs (AMD EPYC).", "pydefect, finite-size charge corrections, 35 runs: 1 to 4 s each on 4 vCPUs (AMD EPYC), summing to 75 s.", "Its runs, timed or not, include those on the perfect crystal, and the semilocal search for the defect's structures."]}}